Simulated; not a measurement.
{"formula": "ScMo5", "space_group": "Cmmm", "property": "orbital make-up of the electronic states", "method": {"name": "r²SCAN, with Löwdin's projections of the states", "program": "our DFT code", "known_error": "In our tests on 61 crystals, our DFT code and VASP agreed within 0.05 eV on a centre and 1 point on a share nine times in ten, but another choice of orbitals often changes a share by 10 to 60% of itself, and typically moves a centre by 0.1 eV, or by 0.3 for an early metal's d and 0.7 for a metal's p."}, "notes": ["Our DFT code projects the states on free atoms' orbitals, made orthogonal by Löwdin's method, and our own script averages over energy, so counts and shares are approximate.", "A shell's centre is the mean energy of the middle 80% of its filled states, over all its element's atoms, and its marks are the means around their 10% and 90% points. Its count includes its share of the bonds, so a formally empty shell has one too.", "Energies are from the Fermi level, and states are counted down to −17 eV. A shell may have gaps between its marks, so its centre is a mean and needn't be a level. Weight in a distant band can pull a mark far out, and the centre too.", "Densities of states are of both spins, and are converged to about 5%, except beside narrow peaks and in dips. Those at the Fermi level are averaged over about 0.1 eV, so beside a steep edge they take in its tail.", "The rest of the states lies in shells that aren't named, such as most elements' outer s, or in no orbital, as between the atoms. Most metals' empty p shells aren't projected on, so their neighbours' counts and shares take in part of that weight.", "The d shell of Sc is wide enough to take in part of the neighbours' states, so its weight in the filled states and at the Fermi level can be too high."], "values": {"filled_shells": {"Sc 3d": {"electrons_per_atom": 1.9, "centre_eV": -1.84, "lower_mark_eV": -3.8, "upper_mark_eV": -0.4}, "Mo 4d": {"electrons_per_atom": 5.2, "centre_eV": -2.29, "lower_mark_eV": -4.0, "upper_mark_eV": -0.7}}, "states_at_the_fermi_level_per_eV_per_atom": 0.52, "mean_states_per_eV_per_atom_in_ranges_from_the_fermi_level": {"−1.5 to 0 eV": 1.08, "−0.3 to 0 eV": 0.6, "0 to 0.3 eV": 0.53, "0 to 1.5 eV": 0.63}, "shares_at_the_fermi_level_percent": {"Mo 4d": 70, "Sc 3d": 10, "the rest": 20}, "states_at_the_fermi_level_per_eV_per_atom_of_its_element": {"Sc 3d": 0.31, "Mo 4d": 0.44}}, "structure": {"cell": {"a": 4.461, "b": 9.676, "c": 4.505}, "sites": [["Sc", "2a", 0, 0, 0], ["Mo", "2c", 0.5, 0, 0.5], ["Mo", "4i", 0, 0.3241, 0], ["Mo", "4j", 0, 0.1724, 0.5]], "relaxed_in": "r²SCAN", "starting_structure": "a calculated one from the Alexandria database"}, "ground_state": {"method": "r²SCAN", "program": "our DFT code", "energy_above_hull_meV_per_atom": 22, "magnetic_order": "none"}, "notes_on_the_results": {"notes": ["Within 1.5 eV of the Fermi level the density of states, per eV and atom and averaged over about 0.1 eV, is highest (1.40) at −0.75 eV. Within 1.5 eV of the Fermi level it is lowest (0.44) at +0.55 eV."]}, "run_times": {"this_property": ["Our DFT code, r²SCAN single point with density of states (6 atoms, 648 k-points, 3,840-point k-mesh for the density of states): 19 s on 16 vCPUs (AMD EPYC)."]}}